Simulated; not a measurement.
{"formula": "SnP2Se3S3", "space_group": "R3", "property": "a calculation that gave no result", "of": {"calculation": "a switching path"}, "method": {"name": "a switching path, for the crystal as relaxed in r²SCAN+rVV10", "program": "The DFT code for the ground state"}, "caution": "The crystal's structure or ground state is in some doubt; see the notes after the results.", "structure": {"cell": {"a": 6.201, "c": 19.851}, "sites": [["Sn", "3a", 0, 0, 0], ["P", "3a", 0, 0, 0.2784], ["P", "3a", 0, 0, 0.3908], ["Se", "9b", 0.002, 0.3275, 0.7542], ["S", "9b", 0.0284, 0.6873, 0.917]], "relaxed_in": "r²SCAN+rVV10", "starting_structure": "a calculated one, made by putting other elements into a structure from the Materials Project or the Crystallography Open Database and relaxing it with the learned potential PET-OMat"}, "ground_state": {"method": "r²SCAN+rVV10", "program": "dft", "energy_above_hull_meV_per_atom": 8, "magnetic_order": "none"}, "notes_on_the_results": {"notes": ["The polarisation would be the change from a reference, a non-polar structure halfway to the reversed crystal, and each one that DFT was given couldn't be relaxed, or changed too far as it relaxed. The search found only far references, which take a large shear, or a shift of over 1.2 Å for some atom or 0.56 Å as a root mean square. A real crystal may well not switch by so long a route. Of three far references that were found, DFT was given only the nearest two.", "The remaining notes are on the crystal's structure and ground state.", "At its size, the gap in r²SCAN+rVV10 is typically 20 to 40% too narrow, by our tests, and can be under half the real one."]}, "run_times": {"this_calculation": ["The learned potential PET-OMat, screening of polarisation-switching paths (9 atoms, 3 paths): 21 s on 4 vCPUs (Intel Xeon).", "r²SCAN+rVV10 relaxation, unconverged (9 atoms, 48 k-points, 30 steps): 30 s on 16 vCPUs (Intel Xeon).", "r²SCAN+rVV10 relaxation, 6 runs (9 atoms): from 12 s (60 k-points, 9 steps) to 43 s (210 k-points, 8 steps) on 16 vCPUs, summing to 3.3 min.", "r²SCAN+rVV10 single point (9 atoms, 480 k-points): 12 s on 16 vCPUs (AMD EPYC).", "Together these used 65 vCPU-minutes."]}}